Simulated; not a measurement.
{"formula": "C4H12Cl4S2Sn", "space_group": "P2_1/c", "property": "effective masses", "method": {"name": "r²SCAN+rVV10 without spin–orbit coupling or phonons, as the bare bands' conductivity masses, averaged over each edge's carriers at 300 K", "program": "The DFT code and BoltzTraP2 26.3.1", "known_error": "We have no test on crystals of molecules, whose masses depend strongly on the functional, and whose real carriers often hop as small polarons."}, "notes": ["A carrier's mass is the harmonic mean over directions.", "The distance to the next band is the least at one k-point, among the states within 0.1 eV of the edge.", "The remaining notes are on the crystal's structure and ground state.", "In a crystal of molecules, the gap in r²SCAN+rVV10 was typically 35 to 45% narrower than by G₀W₀ in our tests."], "values": {"electron_mass_mₑ": 1.5, "electron_masses_by_direction_mₑ": {"along b": 1.1, "at 7° from the normal to the bc plane": 1.2, "at 7° from c": 4.6}, "electron_density_of_states_mass_mₑ": 2.0, "effective_density_of_conduction_states_at_300_K_per_cm3": 7.2e+19, "conduction_bottom_at": "Γ", "distance_to_the_next_conduction_band_eV": 0.26, "hole_mass_mₑ": 2.2, "hole_masses_by_direction_mₑ": {"at 12° from a": 1.7, "along b": 1.8, "at 12° from the normal to the ab plane": 4.5}, "hole_density_of_states_mass_mₑ": 2.1, "effective_density_of_valence_states_at_300_K_per_cm3": 7.7e+19, "valence_top_at": "Γ", "distance_to_the_next_valence_band_eV": 0.11}, "structure": {"cell": {"a": 6.435, "b": 12.407, "c": 8.54, "beta": 117.6}, "sites": [["Sn", "2a", 0, 0, 0], ["C", "4e", 0.1184, 0.2288, 0.6204], ["C", "4e", 0.4533, 0.1335, 0.3536], ["H", "4e", -0.0009, 0.2545, 0.6711], ["H", "4e", 0.0197, 0.1997, 0.4854], ["H", "4e", 0.2366, 0.166, 0.7032], ["H", "4e", 0.3291, 0.1101, 0.401], ["H", "4e", 0.4224, 0.5689, 0.125], ["H", "4e", 0.4547, 0.7074, 0.0831], ["S", "4e", 0.2989, 0.1603, 0.1197], ["Cl", "4e", 0.138, 0.5407, 0.2844], ["Cl", "4e", 0.2898, 0.6225, 0.71]], "relaxed_in": "r²SCAN+rVV10", "starting_structure": "a measured one from the Crystallography Open Database"}, "ground_state": {"method": "r²SCAN+rVV10", "program": "dft", "energy_above_hull_meV_per_atom": 0, "magnetic_order": "none"}, "run_times": {"this_property": ["r²SCAN+rVV10 single point with band energies, 6 runs (46 atoms, 20 k-points): from 17 s (bands at 38 k-points) to 56 s (bands at 250 k-points) on 16 vCPUs, summing to 3.6 min.", "BoltzTraP2, band interpolation and Boltzmann transport (46 atoms, 8 bands, 670 irreducible k-points): 16 s on 4 vCPUs (Intel Xeon).", "Together these used 58 vCPU-minutes."]}}